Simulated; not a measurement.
{"formula": "YCuSnS3", "space_group": "P2_1/m", "property": "Seebeck coefficient against doping and temperature", "of": {"carriers": "holes"}, "method": {"name": "Boltzmann equation at a constant relaxation time, on r²SCAN's bands with spin–orbit coupling", "program": "The DFT code and BoltzTraP2 26.3.1", "known_error": "In our only tests with gaps over 1 eV in r²SCAN, on three oxides and TiCoSb, whose gaps reach 2.2 eV, it fell short of all 14 measured coefficients, typically by a third. Our checks add no k-points between the lines that a note describes, so a value can occasionally be off by several times what they show, above all where many bands cross near an edge, as in a supercell."}, "notes": ["Each mass is that of one parabolic band with as many holes and the same conductivity or Seebeck coefficient.", "The values without an axis are for grains of all orientations side by side. In so low a symmetry the axes are the conductivity's principal ones, which are found anew at each doping and temperature.", "While one sign of carrier conducts, the coefficient depends on how the relaxation time changes with energy, and not on its length. The second set of values has scattering in proportion to the density of states, which in doped crystals missed measurements by more, nearly always falling short, and sometimes had the wrong sign.", "Doping only moves the Fermi level in the static crystal's bands, which is crude at 10²¹ per cm³. Phonon drag and polarons are left out, and whether the crystal can be so doped or so heated isn't calculated.", "The remaining notes are on the crystal's structure and ground state.", "r²SCAN puts Cu's and Ag's filled d levels too high, so such a compound's gap is typically 0.6 to 1.1 eV too narrow, and can close."], "caution": "Some of these results are doubtful; see the notes after them.", "values": {"net_doping_per_cm3": [1e+18, 1e+19, 1e+20, 1e+21], "seebeck_coefficient_microvolt_per_K": {"300 K": [505, 311, 148, 74], "600 K": [648, 451, 267, 125], "900 K": [726, 529, 336, 165]}, "seebeck_coefficient_with_scattering_by_density_of_states_microvolt_per_K": {"300 K": [434, 238, 67, 33], "600 K": [541, 344, 158, 53], "900 K": [616, 419, 228, 82]}, "seebeck_coefficient_by_axis_microvolt_per_K": {"best conducting": {"300 K": [499, 304, 141, 78], "600 K": [647, 451, 274, 136], "900 K": [745, 548, 354, 178]}, "second": {"300 K": [515, 321, 160, 71], "600 K": [653, 455, 261, 105], "900 K": [700, 503, 309, 136]}, "third": {"300 K": [502, 307, 142, 63], "600 K": [638, 441, 256, 130], "900 K": [727, 531, 339, 180]}}, "conductivity_over_relaxation_time_1e18_per_ohm_m_s": {"300 K": [0.026, 0.26, 2.2, 16], "600 K": [0.019, 0.19, 1.8, 15], "900 K": [0.016, 0.16, 1.5, 13]}, "conductivity_over_relaxation_time_by_axis_1e18_per_ohm_m_s": {"best conducting": {"300 K": [0.04, 0.39, 3.3, 26], "600 K": [0.027, 0.27, 2.6, 24], "900 K": [0.024, 0.24, 2.4, 23]}, "second": {"300 K": [0.028, 0.28, 2.4, 17], "600 K": [0.023, 0.23, 2.2, 15], "900 K": [0.018, 0.18, 1.7, 13]}, "third": {"300 K": [0.01, 0.099, 0.84, 4.9], "600 K": [0.007, 0.069, 0.65, 4.8], "900 K": [0.0056, 0.056, 0.54, 4.7]}}, "undoped_seebeck_coefficient_microvolt_per_K": {"900 K": -344}, "undoped_seebeck_coefficient_with_scattering_by_density_of_states_microvolt_per_K": {"900 K": -430}, "undoped_seebeck_coefficient_by_axis_microvolt_per_K": {"best conducting": {"900 K": -376}, "second": {"900 K": -250}, "third": {"900 K": -446}}, "undoped_conductivity_over_relaxation_time_1e18_per_ohm_m_s": {"900 K": 0.00075}, "undoped_conductivity_over_relaxation_time_by_axis_1e18_per_ohm_m_s": {"best conducting": {"900 K": 0.0012}, "second": {"900 K": 0.00074}, "third": {"900 K": 0.0003}}, "undoped_carriers_of_each_sign_per_cm3": {"900 K": 1.6e+16}, "fermi_level_below_the_valence_band_top_eV": {"300 K": [-0.09, -0.02, 0.05, 0.19], "600 K": [-0.25, -0.13, 0.0, 0.17], "900 K": [-0.44, -0.26, -0.08, 0.14]}, "conductivity_mass_in_electron_masses": {"300 K": [1.1, 1.1, 1.3, 1.8], "600 K": [1.5, 1.5, 1.6, 1.9], "900 K": [1.8, 1.8, 1.8, 2.1]}, "seebeck_mass_in_electron_masses": {"300 K": [1.1, 1.1, 1.3, 2.6], "600 K": [1.7, 1.7, 1.8, 2.4], "900 K": [2.0, 2.0, 2.1, 2.3]}, "highest_power_factor_over_relaxation_time_1e10_W_per_m_K2_s": {"300 K": 9.1, "600 K": 23, "900 K": 36}, "doping_at_that_power_factor_per_cm3": {"300 K": 8e+20, "600 K": 9e+20, "900 K": 1e+21}, "seebeck_coefficient_at_that_power_factor_microvolt_per_K": {"300 K": 82, "600 K": 129, "900 K": 165}, "with_a_coefficient_of_at_least_100_microvolt_per_K": {"highest_power_factor_over_relaxation_time_1e10_W_per_m_K2_s": {"300 K": 7.7}, "doping_at_that_power_factor_per_cm3": {"300 K": 4e+20}, "seebeck_coefficient_at_that_power_factor_microvolt_per_K": {"300 K": 101}}, "gap_of_these_bands_eV": 1.5}, "structure": {"cell": {"a": 4.006, "b": 10.279, "c": 6.708, "beta": 106.36}, "sites": [["Y", "2a", 0, 0, 0], ["Cu", "2e", 0.4539, 0.25, 0.9482], ["Sn", "2e", 0.5911, 0.25, 0.5095], ["S", "2e", 0.0671, 0.25, 0.153], ["S", "4f", 0.3735, 0.0692, 0.7312]], "relaxed_in": "r²SCAN", "starting_structure": "a calculated one from the Alexandria database"}, "ground_state": {"method": "r²SCAN", "program": "dft", "energy_above_hull_meV_per_atom": 27, "magnetic_order": "none"}, "notes_on_the_results": {"notes": ["The bands have a gap of 1.50 eV, against a gap of 1.52 eV without spin–orbit coupling.", "Within 0.3 eV of their top, the valence bands have maxima at Γ (one valley).", "The sums count the calculated bands' states within 1.2 eV of the band edges, with BoltzTraP2's limit on the Fermi function's argument (fd._FD_XMAX) set to 60. For the second set, our script finds the mean squared velocity at each energy in bins of 0.005 meV, on up to eight randomly shifted k-meshes.", "BoltzTraP2 interpolated the bands from 751 k-points that symmetry leaves distinct, and misses further points near the edges by about 2 meV. The crystal's lattice planes lie up to 10.3 Å apart, so each k-point near a band edge was put on a line of 12 across the zone, at right angles to those planes. As a check, the sums were repeated with lines of half as many, and with a Fourier series that is smoother from one line to the next, each time with other random shifts. That changes the given tables of Seebeck coefficients and conductivities by 3% or less, with a coefficient's size taken as at least 86 μV/K and at most 500.", "The undoped values hang on the gap, and the coefficient above all on the assumption that electrons and holes have the same relaxation time. At 900 K they hold only for a perfect crystal, since a real one's defects can outnumber so few carriers. At 300 and 600 K so few carriers cross the gap that they aren't given.", "The highest power factor is sought among the dopings of 10¹⁷ to 10²¹ per cm³ that give the coefficient the carriers' own sign, and leave the Fermi level within 0.5 eV of the gap. At 900 K it is still rising at one of those limits. At 300 K its coefficient is under 100 μV/K in size, so the carriers' own conduction of heat would leave a poor thermoelectric."]}, "run_times": {"this_property": ["r²SCAN+SOC single point with band energies, 3 runs (12 atoms, 40 k-points): from 19 s (bands at 56 k-points) to 59 s (bands at 103 k-points) on 16 vCPUs (Intel Xeon), summing to 2.2 min.", "r²SCAN+SOC single point with band energies, 2 runs (12 atoms, 40 k-points): 67 s (bands at 222 k-points) and 94 s (bands at 221 k-points) on 16 vCPUs (Intel Xeon).", "BoltzTraP2, band interpolation and Boltzmann transport, 3 runs (12 atoms, 12 bands): from 20 s to 31 s (both of those: 751 irreducible k-points) on 4 vCPUs (AMD EPYC), summing to 72 s.", "BoltzTraP2, band interpolation and search for valleys (12 atoms, 12 bands, 314 irreducible k-points): 3 s on 4 vCPUs (Intel Xeon).", "Together these used 83 vCPU-minutes."]}}